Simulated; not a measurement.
{"formula": "CrMnP2", "space_group": "P2_1/m", "property": "electric field gradients and quadrupole couplings", "method": {"name": "r²SCAN", "program": "dft", "known_error": "In our tests on 74 crystals, none a known magnet or with a U, 83 quadrupole couplings lay typically 10% from the measured ones, but small ones can be far off, and in four salts with nearly degenerate d orbitals Fe's Mössbauer splittings were mostly 1.6 to 3 times too large."}, "notes": ["The gradients are for atoms at rest. Vzz is the tensor's principal value of largest size. A coupling is the size of eQVzz/h, for the isotope's tabulated quadrupole moment Q (Stone, IAEA, INDC(NDS)-0833, 2021). A site's number counts its element's sites in the structure's order.", "The gradients are those of the magnetic state, whose order, uneven filling of the orbitals or slight distortion can give a site a gradient or an asymmetry that the structure's symmetry forbids. Where it makes a site's atoms differ, the largest is given. An NQR line leaves out the hyperfine field of that order, which would split it.", "The remaining notes are on the crystal's structure and ground state.", "r²SCAN puts the magnetic metals Cr, Fe and Co too low in energy beside many of their compounds, so one that has been made can seem unstable, most of all where that element is among its competing phases.", "r²SCAN can give a metal moments that are too large, or that the real one lacks, and can choose the wrong order."], "caution": "Some of these results are doubtful; see the notes after them.", "structure": {"cell": {"a": 5.609, "b": 3.451, "c": 5.935, "beta": 89.91}, "sites": [["Cr", "2e", 0.0031, 0.25, 0.2224], ["Mn", "2e", 0.5053, 0.25, 0.2665], ["P", "2e", 0.2282, 0.25, 0.5818], ["P", "2e", 0.7307, 0.25, 0.9123]], "relaxed_in": "r²SCAN", "starting_structure": "a calculated one from the Open Quantum Materials Database"}, "values": {"sites": {"Cr": {"Vzz_1e21_V_per_m2": -1.91, "asymmetry": 0.72, "isotope": "53Cr", "quadrupole_coupling_size_MHz": 6.91, "highest_NQR_line_MHz": 3.74}, "Mn": {"Vzz_1e21_V_per_m2": -3.67, "asymmetry": 0.15, "Vzz_axis": "at 54° to its shortest bond (to P)", "isotope": "55Mn", "quadrupole_coupling_size_MHz": 29.3, "highest_NQR_line_MHz": 8.75}, "P1": {"Vzz_1e21_V_per_m2": 1.68, "asymmetry": 0.19}, "P2": {"Vzz_1e21_V_per_m2": 1.03, "asymmetry": 0.7}}}, "ground_state": {"method": "r²SCAN", "program": "dft", "energy_above_hull_meV_per_atom": 16, "magnetic_order": "antiferromagnetic"}, "notes_on_the_results": {"notes": ["By Löwdin's projections, Mn's d orbitals hold 5.64 electrons, and dxy + dx²−y² − (dxz + dyz)/2 − dz² is −0.08, with z along the axis of Vzz. These counts move charge from anions to cations, so they compare only between sites with like neighbours, and to about 0.03 electron. A positive imbalance makes Vzz more positive, but uneven p orbitals, which aren't counted, often outweigh it.", "At Cr, P1 and P2, a coarser mesh of k-points may change the gradient by up to a quarter, or by 0.04 × 10²¹ V/m² where it is small.", "The remaining notes are on the crystal's structure and ground state.", "Another structure of this formula, one from the Materials Project in space group Pmc2_1, lies 10 meV per atom below the crystal.", "Against the structure on which the magnetic orders were first compared, the lowest one's relaxation strains the crystal by up to 1.5% and shifts atoms by up to 0.17 Å."]}, "run_times": {"this_property": ["r²SCAN single point with electric field gradients, 2 runs (16 atoms, spin-polarised): 61 s (360 k-points) and 70 s (832 k-points) on 16 vCPUs (AMD EPYC).", "r²SCAN single point (16 atoms, 462 k-points, spin-polarised): 53 s on 16 vCPUs (AMD EPYC).", "Together these used 49 vCPU-minutes."]}}